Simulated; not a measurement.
{"material": "RhPb on BP(001)", "family": "metallic compounds on III–V and II–VI semiconductors", "design": {"semiconductor": "BP", "face": "(001)", "contact": "RhPb"}, "name": "RhPb on BP(001)", "semiconductor": "BP", "semiconductor_face": "(001)", "contact": "RhPb", "contact_structure": "relaxed from COD 1537877", "contact_space_group": "P6/mmm", "spin": "none, so any magnetic order is left out", "terminating_element": null, "segregated_element": null, "method": "Periodic cells of alternating semiconductor and contact, each with two interfaces and its own orientation of the contact, which takes the strain. The learned potential PET-MAD chose each cell's endings and arrangement. Our DFT code then relaxed all but the semiconductor's middle in r²SCAN (PAW, 480 eV). A barrier joins r²SCAN's Fermi level to the bulk's HSE06 band edges through the electrostatic potential in that middle, with spin–orbit coupling in the valence edge. It and the interface energy are means of the cell's two interfaces. The interface energy is against the bulk semiconductor and the strained contact, whose strain energy is the learned potential's, at the chemical potentials given, which are in the middle of any range that is left free, and against the pure element for any added atoms. That with no reservoir has each cell at the potentials that favour it least, of those that the two crystals allow. A relaxation has settled once its forces are under 0.12 eV/Å and the next step promises under 0.03 eV, or once they are under 0.35 eV/Å and two steps have gained under 0.03 eV.", "check_against_measurements": {"summary": "This method failed its comparison with measurements on such contacts. Against 47 published barriers of cleanly laid contacts on III–V crystals, nearly all pure metals and two on an antimony-covered face, it was 0.30 eV off (root mean square), and 0.19 eV too low on average. The difference between two contacts on one crystal was 0.22 eV off, which is worse than the 0.17 eV of predicting none, though the difference between two semiconductors under one metal did beat that. These compounds, the ordered alloys and interface energies are unchecked. So these values are this method's, and aren't known to be a real contact's.", "properties": {}}, "notes": ["every interface is clean and at 0 K; the search lets the outer 3 to 4 Å of each crystal mix, which for a reactive metal can take up most or all of the contact, as that may be only 11 Å thick", "the search is short and can miss the lowest arrangement, and the barriers have no image lowering or band bending", "the k-mesh is shifted to leave out the zone's centre, so states at a band's very edge aren't sampled; a negative barrier means that the Fermi level lies in the band, and its size is rough", "VASP supplied the band edges' small steps from the k-mesh to the true extrema, and the spin–orbit shift"], "caution": "Some of these results are doubtful; see the notes after them.", "electron_barrier_eV": 1.35, "hole_barrier_eV": 0.6, "hse06_band_gap_eV": 1.95, "interface_energy_J_per_m2": 0.77, "interface_energy_with_no_reservoir_J_per_m2": 1.3, "values_are": "means over the cells", "cells_without_a_result": 0, "barrier_standard_error_eV": 0.1, "barrier_standard_error_is": "from the difference between a cell's two interfaces", "chemical_potentials_against_the_elements_eV": {"B": -0.48, "P": -0.48, "Rh": -0.15, "Pb": -0.15}, "cells": [{"contact_face": "(11-21)", "contact_strains_percent": [2.5, -4.3], "area_angstrom2": 51.3, "formula": "B45P51Pb18Rh20", "electron_barrier_eV": 1.43, "hole_barrier_eV": 0.52, "interface_energy_J_per_m2": 0.75, "rough_electron_barriers_at_the_semiconductors_upper_and_lower_faces_from_the_field_in_its_middle_eV": [1.38, 1.48], "k_mesh": [4, 4, 1], "largest_force_eV_per_angstrom": 0.103, "relaxation_settled": true, "thickest_mixed_layer_angstrom": 0.0, "contact_atoms": 38, "contact_atoms_over_3.6_angstrom_from_the_semiconductors": 24, "structure_from_the_learned_potential": {"lattice_angstrom": [[3.205, 6.409, 0.0], [-6.409, 3.205, 0.0], [1.884, -1.294, 38.069]], "species": ["Rh", "Pb", "Pb", "Rh", "Pb", "Pb", "Rh", "Rh", "Rh", "Rh", "P", "P", "P", "P", "P", "B", "B", "B", "B", "B", "P", "P", "P", "P", "P", "B", "B", "B", "B", "B", "P", "P", "P", "P", "P", "B", "B", "B", "B", "B", "P", "P", "P", "P", "P", "B", "B", "B", "B", "B", "P", "P", "P", "P", "P", "B", "B", "B", "B", "B", "P", "P", "P", "P", "P", "B", "B", "B", "B", "B", "P", "P", "P", "P", "P", "B", "B", "B", "B", "B", "P", "P", "P", "P", "P", "B", "B", "B", "B", "B", "P", "P", "P", "P", "P", "B", "B", "B", "B", "B", "P", "P", "P", "P", "P", "P", "Rh", "Rh", "Rh", "Pb", "Pb", "Pb", "Rh", "Pb", "Rh", "Pb", "Rh", "Pb", "Rh", "Rh", "Pb", "Pb", "Rh", "Pb", "Rh", "Rh", "Pb", "Pb", "Rh", "Pb", "Rh", "Rh", "Pb", "Pb"], "cartesian_positions_angstrom": [[-2.167, 8.126, -14.704], [-0.722, 3.302, -14.467], [-0.056, 6.593, -13.646], [-3.311, 3.285, -13.478], [-3.434, 6.08, -13.181], [-5.996, 3.769, -12.812], [-1.364, 4.801, -11.852], [1.568, 4.865, -11.798], [-1.822, 1.606, -11.782], [-1.577, 7.975, -11.759], [-4.807, 6.392, -10.247], [-1.603, 3.236, -10.244], [-1.576, 6.36, -10.203], [1.586, 6.434, -10.194], [-4.794, 3.233, -10.188], [-3.205, 6.381, -9.1], [0.003, 3.187, -9.102], [-3.19, 3.242, -9.078], [-0.0, 0.015, -9.075], [0.002, 6.403, -9.05], [-3.201, 8.003, -7.966], [-3.202, 1.616, -7.946], [0.008, 4.793, -7.943], [-0.005, 1.606, -7.939], [-3.202, 4.815, -7.927], [-1.603, 8.014, -6.813], [1.609, 4.799, -6.809], [-1.601, 1.608, -6.802], [-1.598, 4.805, -6.801], [-4.809, 4.809, -6.802], [-4.81, 3.204, -5.673], [1.605, 3.203, -5.668], [1.604, 6.407, -5.676], [-1.603, 3.206, -5.665], [-1.598, 6.412, -5.674], [0.003, 6.41, -4.536], [-3.206, 3.204, -4.533], [-3.202, 6.41, -4.534], [0.0, 0.0, -4.535], [0.001, 3.206, -4.532], [-3.205, 1.602, -3.399], [-3.205, 4.807, -3.399], [-3.205, 8.012, -3.399], [0.0, 1.602, -3.399], [0.0, 4.807, -3.399], [1.602, 4.807, -2.266], [-1.602, 1.602, -2.266], [-1.602, 4.807, -2.266], [-1.602, 8.012, -2.266], [-4.807, 4.807, -2.266], [1.602, 6.409, -1.133], [-1.602, 3.205, -1.133], [-1.602, 6.409, -1.133], [-4.807, 3.205, -1.133], [1.602, 3.205, -1.133], [-3.205, 6.409, 0.0], [0.0, 0.0, 0.0], [0.0, 3.205, 0.0], [0.0, 6.409, 0.0], [-3.205, 3.205, 0.0], [-3.205, 8.012, 1.133], [0.0, 1.602, 1.133], [0.0, 4.807, 1.133], [-3.205, 1.602, 1.133], [-3.205, 4.807, 1.133], [-1.602, 4.807, 2.266], [-1.602, 8.012, 2.266], [-4.807, 4.807, 2.266], [1.602, 4.807, 2.266], [-1.602, 1.602, 2.266], [-1.602, 6.409, 3.399], [-4.807, 3.205, 3.399], [1.602, 3.205, 3.399], [1.602, 6.409, 3.399], [-1.602, 3.205, 3.399], [-0.001, 3.208, 4.534], [0.0, 6.411, 4.535], [-3.206, 3.205, 4.537], [-3.202, 6.406, 4.536], [0.0, 0.0, 4.53], [-0.005, 4.811, 5.671], [-3.207, 1.604, 5.674], [-3.205, 4.804, 5.68], [-3.204, 8.011, 5.664], [0.001, 1.601, 5.662], [1.603, 4.805, 6.792], [-1.595, 1.603, 6.796], [-1.61, 8.012, 6.807], [-4.814, 4.807, 6.806], [-1.601, 4.805, 6.823], [1.602, 6.407, 7.913], [1.588, 3.209, 7.938], [-4.803, 3.205, 7.943], [-1.634, 6.417, 7.96], [-1.571, 3.189, 7.958], [0.007, 6.396, 9.036], [3.186, 6.408, 9.064], [-3.173, 3.204, 9.067], [-3.27, 6.404, 9.107], [0.037, 3.199, 9.139], [-3.147, 1.579, 10.159], [-3.364, 8.036, 10.221], [-0.068, 4.853, 10.218], [0.164, 1.552, 10.246], [-3.176, 4.785, 10.231], [-1.621, 7.927, 11.519], [-4.665, 4.063, 11.717], [1.417, 5.358, 11.764], [-1.61, 5.208, 11.824], [-1.438, 2.38, 12.249], [-4.407, 6.32, 12.99], [-0.111, 6.157, 13.987], [-1.214, 1.322, 14.835], [-2.727, 8.848, 14.636], [-2.661, 6.134, 14.98], [-2.854, 3.502, 14.99], [-0.669, 7.738, 16.248], [0.968, 2.781, 16.2], [-1.585, 2.702, 17.4], [-3.307, 7.446, 17.32], [-1.569, 5.404, 17.432], [1.597, 6.431, 17.269], [0.564, 4.217, 18.634], [-4.261, 2.638, 18.576], [2.777, 5.665, 19.734], [-2.026, 4.117, 19.862], [-0.442, 1.925, 19.808], [-3.713, 6.19, 19.84], [-4.681, 3.908, 20.982], [0.117, 5.527, 21.021], [-2.742, 5.411, 22.428], [-0.877, 0.541, 22.226], [-2.407, 8.039, 22.131], [-2.461, 2.76, 22.21]]}, "structure_relaxed_in_r2scan": {"lattice_angstrom": [[3.205, 6.409, 0.0], [-6.409, 3.205, 0.0], [1.814, -1.397, 37.992]], "species": ["Rh", "Pb", "Pb", "Rh", "Pb", "Pb", "Rh", "Rh", "Rh", "Rh", "P", "P", "P", "P", "P", "B", "B", "B", "B", "B", "P", "P", "P", "P", "P", "B", "B", "B", "B", "B", "P", "P", "P", "P", "P", "B", "B", "B", "B", "B", "P", "P", "P", "P", "P", "B", "B", "B", "B", "B", "P", "P", "P", "P", "P", "B", "B", "B", "B", "B", "P", "P", "P", "P", "P", "B", "B", "B", "B", "B", "P", "P", "P", "P", "P", "B", "B", "B", "B", "B", "P", "P", "P", "P", "P", "B", "B", "B", "B", "B", "P", "P", "P", "P", "P", "B", "B", "B", "B", "B", "P", "P", "P", "P", "P", "P", "Rh", "Rh", "Rh", "Pb", "Pb", "Pb", "Rh", "Pb", "Rh", "Pb", "Rh", "Pb", "Rh", "Rh", "Pb", "Pb", "Rh", "Pb", "Rh", "Rh", "Pb", "Pb", "Rh", "Pb", "Rh", "Rh", "Pb", "Pb"], "cartesian_positions_angstrom": [[-2.114, 8.184, -14.717], [-0.736, 3.268, -14.356], [-0.06, 6.576, -13.683], [-3.33, 3.356, -13.428], [-3.408, 6.154, -13.136], [-6.019, 3.715, -12.808], [-1.363, 4.828, -11.834], [1.471, 4.873, -11.784], [-1.832, 1.595, -11.819], [-1.55, 7.973, -11.764], [-4.824, 6.35, -10.243], [-1.609, 3.231, -10.224], [-1.575, 6.374, -10.172], [1.588, 6.437, -10.182], [-4.791, 3.242, -10.166], [-3.216, 6.376, -9.106], [-0.001, 3.178, -9.096], [-3.192, 3.234, -9.074], [0.001, 0.013, -9.081], [0.004, 6.405, -9.043], [-3.208, 8.001, -7.968], [-3.203, 1.612, -7.937], [0.007, 4.79, -7.94], [-0.005, 1.602, -7.93], [-3.204, 4.811, -7.924], [-1.606, 8.011, -6.815], [1.607, 4.795, -6.811], [-1.603, 1.605, -6.798], [-1.599, 4.803, -6.801], [-4.81, 4.806, -6.797], [-4.813, 3.202, -5.672], [1.606, 3.202, -5.667], [1.602, 6.405, -5.675], [-1.604, 3.204, -5.664], [-1.598, 6.409, -5.674], [0.002, 6.409, -4.536], [-3.208, 3.203, -4.534], [-3.201, 6.409, -4.536], [-0.002, -0.001, -4.535], [0.0, 3.205, -4.533], [-3.205, 1.602, -3.399], [-3.205, 4.807, -3.399], [-3.205, 8.012, -3.399], [0.0, 1.602, -3.399], [0.0, 4.807, -3.399], [1.602, 4.807, -2.266], [-1.602, 1.602, -2.266], [-1.602, 4.807, -2.266], [-1.602, 8.012, -2.266], [-4.807, 4.807, -2.266], [1.602, 6.409, -1.133], [-1.602, 3.205, -1.133], [-1.602, 6.409, -1.133], [-4.807, 3.205, -1.133], [1.602, 3.205, -1.133], [-3.205, 6.409, 0.0], [0.0, 0.0, 0.0], [0.0, 3.205, 0.0], [0.0, 6.409, 0.0], [-3.205, 3.205, 0.0], [-3.205, 8.012, 1.133], [0.0, 1.602, 1.133], [0.0, 4.807, 1.133], [-3.205, 1.602, 1.133], [-3.205, 4.807, 1.133], [-1.602, 4.807, 2.266], [-1.602, 8.012, 2.266], [-4.807, 4.807, 2.266], [1.602, 4.807, 2.266], [-1.602, 1.602, 2.266], [-1.602, 6.409, 3.399], [-4.807, 3.205, 3.399], [1.602, 3.205, 3.399], [1.602, 6.409, 3.399], [-1.602, 3.205, 3.399], [-0.002, 3.209, 4.535], [-0.001, 6.413, 4.536], [-3.206, 3.205, 4.539], [-3.201, 6.408, 4.538], [0.002, 0.002, 4.53], [-0.004, 4.815, 5.673], [-3.203, 1.605, 5.676], [-3.203, 4.805, 5.68], [-3.202, 8.015, 5.664], [0.004, 1.603, 5.663], [1.605, 4.813, 6.789], [-1.59, 1.606, 6.8], [-1.607, 8.016, 6.809], [-4.813, 4.812, 6.806], [-1.599, 4.808, 6.828], [1.606, 6.413, 7.918], [1.596, 3.221, 7.929], [-4.801, 3.211, 7.942], [-1.63, 6.423, 7.962], [-1.57, 3.191, 7.96], [0.007, 6.407, 9.045], [3.192, 6.414, 9.07], [-3.178, 3.211, 9.068], [-3.268, 6.417, 9.109], [0.048, 3.201, 9.132], [-3.146, 1.597, 10.169], [-3.361, 8.043, 10.214], [-0.066, 4.849, 10.218], [0.189, 1.565, 10.237], [-3.193, 4.797, 10.228], [-1.629, 7.947, 11.525], [-4.673, 4.07, 11.732], [1.418, 5.347, 11.763], [-1.614, 5.202, 11.83], [-1.434, 2.4, 12.223], [-4.398, 6.33, 12.984], [-0.083, 6.164, 13.949], [-1.239, 1.307, 14.839], [-2.707, 8.846, 14.679], [-2.587, 6.096, 14.895], [-2.855, 3.488, 15.001], [-0.676, 7.727, 16.271], [0.944, 2.704, 16.138], [-1.575, 2.686, 17.408], [-3.377, 7.374, 17.225], [-1.562, 5.398, 17.405], [1.584, 6.412, 17.244], [0.575, 4.191, 18.597], [-4.241, 2.633, 18.571], [2.8, 5.662, 19.652], [-1.994, 4.146, 19.853], [-0.441, 1.92, 19.794], [-3.715, 6.175, 19.809], [-4.704, 3.903, 20.974], [0.151, 5.553, 20.924], [-2.896, 5.427, 22.522], [-0.91, 0.529, 22.192], [-2.407, 8.016, 22.06], [-2.463, 2.782, 22.165]]}}, {"contact_face": "(10-10)", "contact_strains_percent": [-0.1, -5.7], "area_angstrom2": 71.9, "formula": "B63P72Pb27Rh32", "electron_barrier_eV": 1.27, "hole_barrier_eV": 0.68, "interface_energy_J_per_m2": 0.78, "rough_electron_barriers_at_the_semiconductors_upper_and_lower_faces_from_the_field_in_its_middle_eV": [1.47, 1.08], "k_mesh": [4, 4, 1], "largest_force_eV_per_angstrom": 0.095, "relaxation_settled": true, "thickest_mixed_layer_angstrom": 0.2, "contact_atoms": 59, "contact_atoms_over_3.6_angstrom_from_the_semiconductors": 40, "structure_from_the_learned_potential": {"lattice_angstrom": [[3.205, 6.409, 0.0], [-9.614, 3.205, 0.0], [-1.615, 1.795, 39.353]], "species": ["Pb", "Pb", "Rh", "Pb", "Rh", "Rh", "Rh", "Pb", "Pb", "Pb", "Rh", "Rh", "Rh", "Rh", "Rh", "P", "P", "P", "P", "P", "P", "P", "P", "B", "B", "B", "B", "B", "B", "B", "P", "P", "P", "P", "P", "P", "P", "B", "B", "B", "B", "B", "B", "B", "P", "P", "P", "P", "P", "P", "P", "B", "B", "B", "B", "B", "B", "B", "P", "P", "P", "P", "P", "P", "P", "B", "B", "B", "B", "B", "B", "B", "P", "P", "P", "P", "P", "P", "P", "B", "B", "B", "B", "B", "B", "B", "P", "P", "P", "P", "P", "P", "P", "B", "B", "B", "B", "B", "B", "B", "P", "P", "P", "P", "P", "P", "P", "B", "B", "B", "B", "B", "B", "B", "P", "P", "P", "P", "P", "P", "P", "B", "B", "B", "B", "B", "B", "B", "P", "P", "P", "P", "P", "P", "P", "B", "B", "B", "B", "B", "B", "B", "P", "P", "P", "P", "P", "P", "P", "Rh", "Rh", "Rh", "P", "Rh", "Rh", "Pb", "Pb", "Pb", "Rh", "Pb", "Rh", "Pb", "Rh", "Pb", "Pb", "Pb", "Pb", "Rh", "Rh", "Rh", "Rh", "Rh", "Rh", "Pb", "Pb", "Pb", "Pb", "Pb", "Pb", "Rh", "Rh", "Rh", "Pb", "Pb", "Pb", "Rh", "Rh", "Rh", "Rh", "Rh", "Rh", "Pb", "Pb", "Pb"], "cartesian_positions_angstrom": [[-5.602, 8.658, -14.712], [-0.626, 4.235, -14.63], [-0.178, 1.596, -14.531], [-5.217, 3.102, -14.532], [-5.401, 5.826, -14.512], [-1.133, 6.878, -14.49], [-7.464, 3.999, -13.121], [-3.162, 5.939, -12.925], [-7.534, 6.765, -12.927], [-2.341, 1.277, -12.721], [-5.084, 7.903, -11.906], [-4.934, 1.707, -11.814], [-0.971, 4.973, -11.779], [-5.211, 4.782, -11.768], [0.011, 2.166, -11.713], [-6.768, 3.008, -11.14], [-9.376, 3.258, -10.906], [-1.396, 3.349, -10.249], [-1.615, 6.469, -10.211], [-4.89, 6.39, -10.215], [-4.575, 3.271, -10.21], [1.388, 5.751, -10.246], [1.523, 3.488, -10.068], [-6.253, 3.195, -9.175], [-3.238, 6.393, -9.126], [-3.02, 3.216, -9.125], [3.095, 6.361, -9.035], [-6.426, 6.419, -9.045], [-0.058, 6.385, -9.028], [-0.007, 3.268, -8.918], [-3.205, 8.019, -8.014], [-6.446, 4.772, -8.006], [-3.136, 1.613, -7.973], [-3.177, 4.81, -7.963], [-0.029, 1.582, -7.94], [-6.388, 8.009, -7.914], [-0.036, 4.837, -7.818], [-4.793, 1.612, -6.856], [-4.817, 4.788, -6.852], [-8.019, 4.769, -6.825], [-4.777, 8.018, -6.812], [-1.596, 1.606, -6.772], [1.612, 4.824, -6.764], [-1.634, 4.83, -6.744], [-1.612, 3.21, -5.648], [-1.61, 6.438, -5.665], [-8.01, 6.393, -5.678], [1.61, 6.417, -5.64], [-4.808, 3.202, -5.694], [-4.8, 6.397, -5.699], [-8.003, 3.196, -5.668], [0.011, 0.001, -4.524], [0.002, 3.202, -4.532], [-6.403, 3.204, -4.539], [-6.403, 6.404, -4.546], [-0.004, 6.414, -4.528], [-3.216, 3.202, -4.533], [-3.21, 6.415, -4.536], [0.0, 1.602, -3.399], [0.0, 4.807, -3.399], [-6.409, 4.807, -3.399], [-6.409, 8.012, -3.399], [-3.205, 1.602, -3.399], [-3.205, 4.807, -3.399], [-3.205, 8.012, -3.399], [-4.807, 8.012, -2.266], [-8.012, 4.807, -2.266], [-4.807, 1.602, -2.266], [-4.807, 4.807, -2.266], [1.602, 4.807, -2.266], [-1.602, 1.602, -2.266], [-1.602, 4.807, -2.266], [-8.012, 3.205, -1.133], [-8.012, 6.409, -1.133], [-4.807, 3.205, -1.133], [-4.807, 6.409, -1.133], [1.602, 6.409, -1.133], [-1.602, 3.205, -1.133], [-1.602, 6.409, -1.133], [-3.205, 6.409, 0.0], [-6.409, 3.205, 0.0], [0.0, 6.409, 0.0], [-3.205, 3.205, 0.0], [-6.409, 6.409, 0.0], [-9.614, 3.205, 0.0], [0.0, 3.205, 0.0], [-3.205, 8.012, 1.133], [-6.409, 4.807, 1.133], [-3.205, 1.602, 1.133], [-3.205, 4.807, 1.133], [-6.409, 8.012, 1.133], [0.0, 1.602, 1.133], [0.0, 4.807, 1.133], [-1.602, 4.807, 2.266], [-4.807, 1.602, 2.266], [1.602, 4.807, 2.266], [-1.602, 1.602, 2.266], [-4.807, 4.807, 2.266], [-4.807, 8.012, 2.266], [-8.012, 4.807, 2.266], [-1.602, 6.409, 3.399], [-4.807, 3.205, 3.399], [1.602, 6.409, 3.399], [-1.602, 3.205, 3.399], [-4.807, 6.409, 3.399], [-8.012, 3.205, 3.399], [1.602, 3.205, 3.399], [-0.004, 3.218, 4.535], [-0.002, 6.422, 4.544], [-6.408, 6.404, 4.523], [-9.613, 3.21, 4.528], [-3.2, 3.207, 4.541], [-3.202, 6.395, 4.54], [-6.413, 3.19, 4.53], [-0.004, 4.822, 5.678], [-3.205, 1.619, 5.692], [-6.413, 8.009, 5.647], [-0.006, 1.614, 5.663], [-3.203, 4.794, 5.695], [-3.199, 7.992, 5.672], [-6.407, 4.796, 5.65], [-8.006, 4.822, 6.769], [-4.82, 7.966, 6.775], [1.612, 4.833, 6.788], [-4.828, 4.75, 6.81], [-1.594, 1.624, 6.826], [-4.811, 1.616, 6.834], [-1.594, 4.831, 6.841], [-8.01, 3.187, 7.838], [1.614, 3.24, 7.91], [-4.847, 6.33, 7.918], [1.608, 6.424, 7.955], [-1.569, 3.227, 7.98], [-1.596, 6.453, 7.983], [-4.85, 3.181, 8.036], [-9.55, 3.209, 8.985], [-3.258, 6.413, 9.032], [-6.441, 6.354, 9.09], [0.076, 3.26, 9.102], [-3.191, 3.189, 9.119], [-6.544, 3.172, 9.123], [0.016, 6.435, 9.14], [-6.185, 8.01, 10.104], [-3.047, 4.833, 10.135], [0.304, 1.599, 10.126], [-3.722, 7.925, 10.199], [-2.949, 1.621, 10.254], [-6.888, 4.757, 10.262], [0.103, 4.869, 10.333], [1.928, 5.25, 11.762], [-1.211, 1.722, 11.816], [-1.639, 4.686, 11.912], [-4.071, 5.238, 11.975], [-3.138, 7.318, 12.314], [-5.997, 4.06, 12.331], [-3.876, 2.298, 12.748], [-5.184, 8.962, 12.927], [0.717, 3.215, 12.943], [-1.724, 3.268, 14.494], [-2.21, 5.984, 14.612], [-7.079, 7.667, 14.658], [-1.401, 0.614, 14.678], [-5.96, 2.348, 14.676], [-6.305, 5.066, 14.806], [-3.83, 2.844, 16.227], [0.392, 3.865, 16.207], [-4.912, 8.201, 16.222], [-6.221, 3.637, 17.237], [-1.992, 4.716, 17.096], [2.299, 5.762, 17.231], [-6.805, 6.331, 17.233], [-2.523, 7.388, 17.182], [-1.456, 2.033, 17.19], [-4.377, 5.528, 18.075], [-0.12, 6.561, 18.052], [-8.653, 4.43, 18.056], [-7.065, 7.649, 19.741], [-5.974, 2.3, 19.719], [-1.716, 3.376, 19.687], [-6.512, 4.964, 19.739], [-2.238, 6.015, 19.709], [-1.184, 0.709, 19.72], [-4.388, 5.491, 21.4], [-0.101, 6.585, 21.388], [-8.665, 4.481, 21.368], [-6.815, 6.349, 22.226], [-2.516, 7.423, 22.198], [-1.473, 2.1, 22.207], [2.316, 5.815, 22.268], [-6.282, 3.672, 22.32], [-1.967, 4.736, 22.261], [-4.907, 8.155, 23.169], [-3.867, 2.844, 23.223], [0.422, 3.934, 23.278]]}, "structure_relaxed_in_r2scan": {"lattice_angstrom": [[3.205, 6.409, 0.0], [-9.614, 3.205, 0.0], [-1.551, 1.761, 39.367]], "species": ["Pb", "Pb", "Rh", "Pb", "Rh", "Rh", "Rh", "Pb", "Pb", "Pb", "Rh", "Rh", "Rh", "Rh", "Rh", "P", "P", "P", "P", "P", "P", "P", "P", "B", "B", "B", "B", "B", "B", "B", "P", "P", "P", "P", "P", "P", "P", "B", "B", "B", "B", "B", "B", "B", "P", "P", "P", "P", "P", "P", "P", "B", "B", "B", "B", "B", "B", "B", "P", "P", "P", "P", "P", "P", "P", "B", "B", "B", "B", "B", "B", "B", "P", "P", "P", "P", "P", "P", "P", "B", "B", "B", "B", "B", "B", "B", "P", "P", "P", "P", "P", "P", "P", "B", "B", "B", "B", "B", "B", "B", "P", "P", "P", "P", "P", "P", "P", "B", "B", "B", "B", "B", "B", "B", "P", "P", "P", "P", "P", "P", "P", "B", "B", "B", "B", "B", "B", "B", "P", "P", "P", "P", "P", "P", "P", "B", "B", "B", "B", "B", "B", "B", "P", "P", "P", "P", "P", "P", "P", "Rh", "Rh", "Rh", "P", "Rh", "Rh", "Pb", "Pb", "Pb", "Rh", "Pb", "Rh", "Pb", "Rh", "Pb", "Pb", "Pb", "Pb", "Rh", "Rh", "Rh", "Rh", "Rh", "Rh", "Pb", "Pb", "Pb", "Pb", "Pb", "Pb", "Rh", "Rh", "Rh", "Pb", "Pb", "Pb", "Rh", "Rh", "Rh", "Rh", "Rh", "Rh", "Pb", "Pb", "Pb"], "cartesian_positions_angstrom": [[-5.702, 8.66, -14.699], [-0.63, 4.228, -14.67], [-0.222, 1.585, -14.536], [-5.244, 3.101, -14.524], [-5.402, 5.795, -14.534], [-1.108, 6.86, -14.471], [-7.49, 3.938, -13.121], [-3.162, 5.872, -12.943], [-7.554, 6.642, -12.911], [-2.385, 1.344, -12.753], [-5.103, 7.907, -11.893], [-5.005, 1.702, -11.813], [-0.849, 5.038, -11.773], [-5.223, 4.771, -11.754], [-0.036, 2.075, -11.688], [-6.821, 3.014, -11.122], [-9.609, 3.157, -10.85], [-1.395, 3.335, -10.265], [-1.623, 6.489, -10.202], [-4.906, 6.379, -10.212], [-4.606, 3.265, -10.189], [1.13, 5.584, -10.49], [1.505, 3.388, -10.071], [-6.281, 3.204, -9.166], [-3.253, 6.395, -9.128], [-3.022, 3.217, -9.135], [3.214, 6.398, -8.966], [-6.444, 6.416, -9.051], [-0.034, 6.374, -9.044], [-0.024, 3.256, -8.918], [-3.204, 8.016, -8.008], [-6.436, 4.782, -7.989], [-3.118, 1.605, -7.982], [-3.177, 4.81, -7.964], [-0.009, 1.603, -7.908], [-6.406, 8.002, -7.914], [-0.037, 4.838, -7.822], [-4.785, 1.606, -6.864], [-4.811, 4.79, -6.85], [-8.001, 4.786, -6.802], [-4.781, 8.014, -6.811], [-1.594, 1.601, -6.769], [1.601, 4.83, -6.76], [-1.631, 4.829, -6.749], [-1.611, 3.21, -5.65], [-1.605, 6.435, -5.666], [-8.008, 6.402, -5.668], [1.611, 6.417, -5.637], [-4.804, 3.2, -5.699], [-4.799, 6.398, -5.692], [-8.003, 3.197, -5.666], [0.01, 0.001, -4.524], [0.001, 3.204, -4.532], [-6.4, 3.201, -4.54], [-6.402, 6.406, -4.541], [-0.003, 6.414, -4.527], [-3.213, 3.201, -4.534], [-3.206, 6.417, -4.536], [0.0, 1.602, -3.399], [0.0, 4.807, -3.399], [-6.409, 4.807, -3.399], [-6.409, 8.012, -3.399], [-3.205, 1.602, -3.399], [-3.205, 4.807, -3.399], [-3.205, 8.012, -3.399], [-4.807, 8.012, -2.266], [-8.012, 4.807, -2.266], [-4.807, 1.602, -2.266], [-4.807, 4.807, -2.266], [1.602, 4.807, -2.266], [-1.602, 1.602, -2.266], [-1.602, 4.807, -2.266], [-8.012, 3.205, -1.133], [-8.012, 6.409, -1.133], [-4.807, 3.205, -1.133], [-4.807, 6.409, -1.133], [1.602, 6.409, -1.133], [-1.602, 3.205, -1.133], [-1.602, 6.409, -1.133], [-3.205, 6.409, 0.0], [-6.409, 3.205, 0.0], [0.0, 6.409, 0.0], [-3.205, 3.205, 0.0], [-6.409, 6.409, 0.0], [-9.614, 3.205, 0.0], [0.0, 3.205, 0.0], [-3.205, 8.012, 1.133], [-6.409, 4.807, 1.133], [-3.205, 1.602, 1.133], [-3.205, 4.807, 1.133], [-6.409, 8.012, 1.133], [0.0, 1.602, 1.133], [0.0, 4.807, 1.133], [-1.602, 4.807, 2.266], [-4.807, 1.602, 2.266], [1.602, 4.807, 2.266], [-1.602, 1.602, 2.266], [-4.807, 4.807, 2.266], [-4.807, 8.012, 2.266], [-8.012, 4.807, 2.266], [-1.602, 6.409, 3.399], [-4.807, 3.205, 3.399], [1.602, 6.409, 3.399], [-1.602, 3.205, 3.399], [-4.807, 6.409, 3.399], [-8.012, 3.205, 3.399], [1.602, 3.205, 3.399], [-0.007, 3.216, 4.535], [-0.004, 6.42, 4.545], [-6.41, 6.406, 4.523], [-9.615, 3.212, 4.528], [-3.201, 3.206, 4.539], [-3.204, 6.397, 4.539], [-6.416, 3.193, 4.529], [-0.013, 4.82, 5.679], [-3.212, 1.621, 5.69], [-6.42, 8.013, 5.647], [-0.012, 1.615, 5.664], [-3.209, 4.795, 5.69], [-3.208, 7.995, 5.669], [-6.414, 4.798, 5.648], [-8.012, 4.829, 6.764], [-4.828, 7.968, 6.771], [1.602, 4.835, 6.786], [-4.836, 4.754, 6.805], [-1.604, 1.626, 6.826], [-4.82, 1.62, 6.828], [-1.607, 4.831, 6.842], [-8.025, 3.193, 7.828], [1.602, 3.246, 7.909], [-4.861, 6.33, 7.91], [1.6, 6.427, 7.954], [-1.582, 3.227, 7.983], [-1.607, 6.46, 7.974], [-4.857, 3.186, 8.026], [-9.563, 3.211, 8.978], [-3.266, 6.414, 9.022], [-6.451, 6.36, 9.089], [0.053, 3.269, 9.096], [-3.208, 3.194, 9.136], [-6.551, 3.178, 9.11], [0.001, 6.434, 9.148], [-6.194, 8.023, 10.094], [-3.077, 4.853, 10.136], [0.279, 1.603, 10.1], [-3.738, 7.94, 10.158], [-2.97, 1.618, 10.269], [-6.909, 4.759, 10.248], [0.077, 4.867, 10.323], [1.897, 5.241, 11.765], [-1.216, 1.793, 11.815], [-1.657, 4.688, 11.928], [-4.09, 5.279, 11.971], [-3.089, 7.355, 12.246], [-6.098, 4.134, 12.336], [-3.855, 2.434, 12.711], [-5.165, 8.935, 12.913], [0.918, 3.056, 12.898], [-1.663, 3.226, 14.436], [-2.093, 5.973, 14.543], [-6.979, 7.649, 14.644], [-1.498, 0.545, 14.603], [-5.842, 2.279, 14.661], [-6.228, 5.038, 14.84], [-3.763, 2.82, 16.224], [0.44, 3.842, 16.137], [-4.832, 8.191, 16.197], [-6.17, 3.63, 17.201], [-1.958, 4.734, 16.987], [2.369, 5.758, 17.197], [-6.776, 6.331, 17.241], [-2.465, 7.398, 17.237], [-1.399, 2.031, 17.172], [-4.33, 5.517, 18.062], [-0.061, 6.519, 18.026], [-8.601, 4.422, 18.036], [-7.033, 7.612, 19.718], [-5.913, 2.265, 19.712], [-1.664, 3.337, 19.653], [-6.449, 4.889, 19.742], [-2.178, 5.953, 19.698], [-1.14, 0.65, 19.709], [-4.362, 5.49, 21.409], [-0.053, 6.57, 21.387], [-8.626, 4.451, 21.36], [-6.802, 6.378, 22.172], [-2.479, 7.45, 22.173], [-1.424, 2.118, 22.16], [2.353, 5.827, 22.334], [-6.285, 3.693, 22.429], [-1.93, 4.748, 22.253], [-4.869, 8.141, 23.193], [-3.821, 2.839, 23.195], [0.448, 3.92, 23.279]]}}], "notes_on_the_results": {"notes": ["in cells 1 and 2 the two interfaces together are rich in the semiconductor's anions, as the search could choose among a face's endings and add atoms; a real contact with fewer to draw on could have another barrier", "the search could add or remove atoms at the chemical potentials given, as if from a reservoir, and the interface energy includes what that gained; had the two crystals been their only source, with pure elements left over, the same cells would give 1.30 J/m², or less if those elements reacted in turn"]}, "run_times": ["structure search with the learned potential PET-MAD, 2 runs (134 to 194 atoms): 728 to 1,239 s each on 16 vCPUs (AMD EPYC).", "r²SCAN relaxation in our DFT code, 2 runs (134 to 194 atoms): 86 to 233 s each on 16 vCPUs (AMD EPYC).", "r²SCAN single point in our DFT code (134 atoms): 579 s on 16 vCPUs (Intel Xeon).", "r²SCAN single point in our DFT code (194 atoms): 246 s on 16 vCPUs (AMD EPYC)."]}